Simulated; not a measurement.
{"formula": "NaYP2S6", "space_group": "P-1", "property": "large polarons", "method": {"name": "r²SCAN, by Fröhlich's model and Feynman's solution of it, from the band masses, the Born charges and the vibrations at Γ", "program": "dft", "known_error": "In our tests on six simple semiconductors and halides, the electrons' coupling lay within 20% of the value that follows from measurements in five (listed by Devreese, arXiv:cond-mat/0004497) and was half of it in CuCl (whose measured phonon we took from memory), and holes, edges of d or f bands and compounds of Pb, Bi or Po weren't tested."}, "notes": ["Masses are in electron masses, at the polar phonons' energy from each band edge, and α is the Fröhlich coupling. The model leaves out short-range forces, which can trap a carrier whatever its α.", "Here k is in the reciprocal vectors of the cell that is given.", "The remaining notes are on the crystal's structure and ground state.", "The gap in r²SCAN is typically 20 to 30% too narrow, by our tests."], "values": {"electron_frohlich_coupling": 2.58, "electron_polaron_binding_meV": 70, "electron_polaron_mass_m_e": 1.9, "hole_frohlich_coupling": null, "hole_polaron_binding_meV": null, "hole_polaron_mass_m_e": null, "mean_longitudinal_polar_phonon_meV": 26}, "structure": {"cell": {"a": 6.937, "b": 7.16, "c": 9.172, "alpha": 87.09, "beta": 87.99, "gamma": 87.8}, "sites": [["Na", "2i", 0.0307, 0.1019, 0.2228], ["Y", "2i", 0.4781, 0.619, 0.248], ["P", "2i", 0.148, 0.5391, 0.5282], ["P", "2i", 0.4343, 0.8925, 0.9355], ["S", "2i", 0.1479, 0.5343, 0.7488], ["S", "2i", 0.1963, 0.7891, 0.4275], ["S", "2i", 0.2065, 0.8003, 0.0595], ["S", "2i", 0.3325, 0.3367, 0.4508], ["S", "2i", 0.3573, 0.317, 0.0617], ["S", "2i", 0.372, 0.0188, 0.7414]], "relaxed_in": "r²SCAN", "starting_structure": "a calculated one from the Open Quantum Materials Database"}, "ground_state": {"method": "r²SCAN", "program": "dft", "energy_above_hull_meV_per_atom": 0, "magnetic_order": "none"}, "notes_on_the_results": {"notes": ["ε∞ is 4.89 and ε₀ is 9.58, and 1/ε∞ − 1/ε₀, as a mean over directions, is 0.0988. The longitudinal polar modes that screen most lie between 9 and 75 meV. One mean stands for them only roughly.", "Electrons, at the zone-boundary point k = (0.5, 0, 0.5): the conductivity mass is 1.1, and α uses ⟨√m⟩² = 1.2. Summed over the polar modes, α is 2.58, and with a mean phonon of 26 meV the length √(ħ/2mω) is 11.2 Å. The polaron is bound by 69.5 meV, and its mass is 1.9. By direction and band, the masses run from about 0.66 to 2.0 or more, so one mass stands for them only roughly. Another valley at the zone-boundary point k = (0.5, 0.5, 0), 0.07 eV further from the gap, is left out.", "Holes, at Γ: the conductivity mass is 1.5, and α uses ⟨√m⟩² = 2.0. Summed over the polar modes, α is 3.31, and with a mean phonon of 26 meV the length √(ħ/2mω) is 8.6 Å. The polaron is bound by 90.9 meV, and its mass is 4.3. With the band's anisotropy, the coupling is taken to add to the polaron's mass as α = 4.26 would in a round band. By direction and band, the masses run from about 0.69 to 7.2 or more, so one mass stands for them only roughly. None of these numbers for the holes counts as a value, since in r²SCAN another valley at the zone-boundary point k = (0.5, 0.5, 0), or a flat stretch of the band, lies within 0.05 eV of their edge, and the model leaves that out."]}, "run_times": {"this_property": ["r²SCAN DFPT Γ-point phonons, permittivity and Born charges with their ground state (20 atoms, 36 k-points, further k-points of its own for the field's response): 81 s on 16 vCPUs (Intel Xeon).", "r²SCAN single point with band energies, 7 runs (20 atoms, 24 k-points): from 9 s (bands at 22 k-points) to 69 s (bands at 189 k-points) on 16 vCPUs, summing to 2.5 min.", "r²SCAN single point with band energies (20 atoms, 24 k-points, bands at 1 k-point): 11 s on 4 vCPUs (AMD EPYC).", "Together these used 63 vCPU-minutes."]}}